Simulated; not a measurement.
{"formula": "Na3GdBr3Cl3", "space_group": "R3", "property": "orbital make-up of the electronic states", "method": {"name": "r²SCAN+rVV10, with Löwdin's projections of the states", "program": "our DFT code", "known_error": "In our tests on 61 crystals, our DFT code and VASP agreed within 0.05 eV on a centre and 1 point on a share nine times in ten, but another choice of orbitals often changes a share by 10 to 60% of itself, and typically moves a centre by 0.1 eV, or by 0.3 for an early metal's d and 0.7 for a metal's p."}, "notes": ["Our DFT code projects the states on free atoms' orbitals, made orthogonal by Löwdin's method, and our own script averages over energy, so counts and shares are approximate.", "A shell's centre is the mean energy of the middle 80% of its filled states, over all its element's atoms, and its marks are the means around their 10% and 90% points. Its count includes its share of the bonds, so a formally empty shell has one too.", "r²SCAN puts Gd's filled 4f states about 3 eV too high, and its empty ones too low.", "Energies are from the valence-band top, and states are counted down to −12 eV, or −17 for Gd 5d, Br 4p and Cl 3p. A shell may have gaps between its marks, so its centre is a mean and needn't be a level. Weight in a distant band can pull a mark far out, and the centre too.", "The shares of the highest filled and the lowest empty state are means over any states that are degenerate with them. Those within 0.3 eV can differ, since a flatter band nearby can outweigh that state.", "The rest of the states lies in shells that aren't named, such as most elements' outer s, or in no orbital, as between the atoms. Most metals' empty p shells aren't projected on, so their neighbours' counts and shares take in part of that weight.", "The d shell of Gd is wide enough to take in part of the neighbours' states, so its weight in the filled states can be too high.", "These states are calculated without spin–orbit coupling, which would split Br 4p and Gd 4f.", "The remaining notes are on the crystal's structure and ground state.", "The gap of a halide in r²SCAN+rVV10 is typically 25 to 35% too narrow, by our tests.", "r²SCAN+rVV10 can choose the wrong magnetic order, or give one to a crystal that really has none."], "caution": "The crystal's structure or ground state is in some doubt; see the notes after the results.", "structure": {"cell": {"a": 7.082, "c": 19.182}, "sites": [["Na", "3a", 0, 0, 0], ["Na", "3a", 0, 0, 0.1828], ["Na", "3a", 0, 0, 0.4828], ["Gd", "3a", 0, 0, 0.6866], ["Br", "9b", 0.025, 0.6682, 0.2592], ["Cl", "9b", 0.0313, 0.3396, 0.7576]], "relaxed_in": "r²SCAN+rVV10", "starting_structure": "a calculated one, made by putting other elements into a structure from the Materials Project or the Crystallography Open Database and relaxing it with the learned potential PET-OMat"}, "values": {"filled_shells": {"Gd 5d": {"electrons_per_atom": 1.6, "centre_eV": null, "lower_mark_eV": null, "upper_mark_eV": -1.1}, "Gd 4f": {"electrons_per_atom": 7.1, "centre_eV": -3.58, "lower_mark_eV": -3.6, "upper_mark_eV": -3.5}, "Br 4p": {"electrons_per_atom": 5.6, "centre_eV": -0.92, "lower_mark_eV": -2.1, "upper_mark_eV": -0.2}, "Cl 3p": {"electrons_per_atom": 5.6, "centre_eV": -1.78, "lower_mark_eV": -2.6, "upper_mark_eV": -0.8}}, "shares_within_0.3_eV_of_the_valence_band_top_percent": {"Br 4p": 94, "Cl 3p": 4, "Gd 5d": 1, "the rest": 1}, "shares_within_0.3_eV_of_the_conduction_band_bottom_percent": {"Gd 4f": 98, "Br 4p": 1, "the rest": 1}, "shares_of_the_highest_filled_state_percent": {"Br 4p": 94, "Cl 3p": 4, "Gd 4f": 1, "Gd 5d": 1}, "shares_of_the_lowest_empty_state_percent": {"Gd 4f": 99, "the rest": 1}, "other_spins_edge_below_the_valence_band_top_eV": 0.05, "other_spins_edge_above_the_conduction_band_bottom_eV": 1.19, "top_and_bottom_have_opposite_spins": true}, "ground_state": {"method": "r²SCAN+rVV10", "program": "our DFT code", "energy_above_hull_meV_per_atom": 31, "magnetic_order": "ferromagnetic", "kind_of_order_is_decided_in_this_method": false}, "notes_on_the_results": {"notes": ["Part of Gd 5d lies far down, among the s bands, which pull its lower mark down to −13.5 eV, and can pull its centre too, which comes out at −3.29 eV, so neither is given as a value.", "The remaining notes are on the crystal's structure and ground state.", "The magnetic order is undecided, since the lowest states are too close to rank with confidence. The spins lie 7.1 Å or more apart and hardly couple, so they would be paramagnetic at all but the lowest temperatures."]}, "run_times": {"this_property": ["Our DFT code, r²SCAN+rVV10 single point with density of states (10 atoms, 5×5×5 k-mesh, 10×10×10 k-mesh for the density of states, spin-polarised): 3.0 min on 16 vCPUs (Intel Xeon)."]}}